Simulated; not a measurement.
{"formula": "Ba2ZnMoO6", "space_group": "Fm-3m", "property": "effective masses", "method": {"name": "r²SCAN without spin–orbit coupling or phonons, as the bare bands' conductivity masses, averaged over each edge's carriers at 300 K", "program": "The DFT code and BoltzTraP2 26.3.1", "known_error": "In our tests against HSE06 with spin–orbit coupling, r²SCAN's mean masses were 8% off for the electrons of 12 semiconductors and 13% off for the holes of nine, which were mostly too light."}, "notes": ["The distance to the next band is the least at one k-point, among the states within 0.1 eV of the edge.", "Coordinates of k are in the reciprocal axes of the conventional cell.", "The remaining notes are on the crystal's structure and ground state.", "The gap in r²SCAN is typically 20 to 30% too narrow, by our tests."], "caution": "Some of these results are doubtful; see the notes after them.", "values": {"electron_mass_mₑ": 1.6, "electron_density_of_states_mass_mₑ": 3.5, "effective_density_of_conduction_states_at_300_K_per_cm3": 1.7e+20, "conduction_bottom_at": "X", "distance_to_the_next_conduction_band_eV": 0.63, "hole_mass_mₑ": 0.98, "hole_density_of_states_mass_mₑ": 9.5, "effective_density_of_valence_states_at_300_K_per_cm3": 7.3e+20, "valence_top_at": "near k = (0.45, 0.45, 0.04)", "distance_to_the_next_valence_band_eV": 0.0}, "structure": {"cell": {"a": 8.111}, "sites": [["Ba", "8c", 0.25, 0.25, 0.25], ["Zn", "4a", 0, 0, 0], ["Mo", "4b", 0.5, 0.5, 0.5], ["O", "24e", 0.2626, 0, 0]], "relaxed_in": "r²SCAN", "starting_structure": "a calculated one from the Materials Cloud three-dimensional crystals database, as copied in the data set Massive Atomic Diversity"}, "ground_state": {"method": "r²SCAN", "program": "dft", "energy_above_hull_meV_per_atom": 0, "magnetic_order": "none"}, "notes_on_the_results": {"notes": ["HSE06 puts the valence top at Γ, so the holes' masses may differ from these."]}, "run_times": {"this_property": ["r²SCAN single point with band energies, 3 runs (10 atoms, 4×4×4 k-mesh): from 2 s (bands at 20 k-points) to 6 s (bands at 124 k-points) on 4 vCPUs (AMD EPYC), summing to 10 s.", "r²SCAN single point with band energies, 4 runs (10 atoms, 4×4×4 k-mesh): from 6 s (bands at 189 k-points) to 13 s (bands at 320 k-points) on 16 vCPUs, summing to 38 s.", "BoltzTraP2, band interpolation and Boltzmann transport (10 atoms, 9 bands, 548 irreducible k-points): 17 s on 4 vCPUs (Intel Xeon).", "Together these used 12 vCPU-minutes."]}}